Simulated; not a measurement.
{"material": "amorphous Si₃₆Zn₃₄B₃₀ oxide", "family": "silicate glasses and oxynitrides", "design": {"base": "Zn", "second": "B", "second_percent": 30, "third": "Si", "third_percent": 36, "fourth": null, "fourth_percent": 0, "nitrogen": 0}, "nominal_atomic_percent": {"B": 11.95, "O": 60.16, "Si": 14.34, "Zn": 13.55}, "method": "One cell of this glass, which learned potentials quenched from the melt and DFT then relaxed. One cell's values scatter about the glass's. Springs kept the hot anions from pairing. So fast a quench leaves more disorder than a real glass has, and the composition may really crystallise or unmix. VASP then calculated the cells in r²SCAN+rVV10 at one k-point, without spin. A cell counts as relaxed if no force is over 0.15 eV/Å. A learned potential proposes how the ions follow a strain or a field, and directions in which it slides are pinned. That can leave one cell's modulus a fifth too high. The moduli are Voigt's averages, an upper bound. Neighbours are counted within 1.32 times the cation's usual distance to its three nearest anions, and their means are over the cations. The mean bond length averages each kind of bond's median. The formation energy is from the elements' crystals and molecules, whose runs had their own cutoff and k-meshes, with no correction. The electrons' responses are plain r²SCAN's. The spectrum is of independent electrons on a finer mesh, with the empty bands raised by HSE06's shift. Tauc's line is fitted where α is 30,000 to 200,000 per cm, and no gap is given where it ends well below the cells' lowest transitions. The index is at 633 nm, from ε∞ in a finite field, with that spectrum's dispersion.", "check_against_measurements": {"summary": "Against measurements on dense films and bulk glasses of oxides and oxynitrides, this method's mean error, and its root-mean-square error in a change, were: density 1% low and 5% (45 cases); Young's modulus 18% low and 21% (29 cases); index 1% high and 3% (34 cases); dielectric constant κ 3% low and 37% (76 cases); Tauc gap 13% low and 23% (31 cases, and 1 with no value). Over amorphous materials of all sorts, they were 1% high and 2% for 50 bond lengths, and 1% high and 13% for 53 coordination numbers. No formation energy or thermal conductivity was compared.", "properties": {"density": {"bar": "met", "least_change_taken_as_resolved": "12%"}, "Young's modulus": {"bar": "missed, with an error in a change of 21% (23% among films), against a bar of 11% and 64% for predicting no change", "least_change_taken_as_resolved": "26%"}, "refractive index": {"bar": "missed, with an error in a change of 4.1% among films, against a bar of 3.5% and 19% for predicting no change", "least_change_taken_as_resolved": "7%"}, "dielectric constant κ": {"bar": "missed, with an error in a change of 37% (45% among films), against a bar of 15% and 90% for predicting no change", "least_change_taken_as_resolved": "57%"}, "Tauc gap": {"bar": "missed, with an error in a change of 23%, against a bar of 9% and 39% for predicting no change", "least_change_taken_as_resolved": "26%"}, "mean bond length": {"bar": "missed, with an error in a change of 2.7% among films, against a bar of 2% and 22% for predicting no change", "least_change_taken_as_resolved": "4%"}, "mean coordination number": {"bar": "missed, with an error in a change of 13% (15% among films), against a bar of 10% and 69% for predicting no change", "least_change_taken_as_resolved": "17%"}}}, "atoms_in_the_cell": {"B": 12, "O": 62, "Si": 15, "Zn": 14}, "density_g_per_cm3": 2.927, "youngs_modulus_gpa": 45.155, "mean_coordination": 3.683, "mean_bond_length_angstrom": 1.679, "formation_energy_ev_per_atom": -2.426, "bulk_modulus_gpa": 32.44, "shear_modulus_gpa": 17.805, "failures": [], "structure_from_the_learned_potential": {"cubic_cell_side_angstrom": 11.214, "positions_angstrom": {"B": [[7.087, 9.602, 0.578], [0.755, 3.971, 1.235], [8.439, 1.474, 5.014], [7.83, 4.47, 5.827], [10.444, 0.519, 3.527], [10.726, 6.911, 7.472], [1.695, 9.659, 9.08], [6.286, 2.195, 3.947], [6.649, 2.374, 10.34], [0.796, 1.573, 1.655], [9.969, 5.237, 1.801], [7.003, 8.728, 2.89]], "O": [[7.857, 3.806, 7.009], [6.145, 4.937, 2.361], [6.87, 9.93, 3.493], [10.603, 4.067, 1.467], [6.548, 9.392, 10.549], [6.504, 1.233, 9.576], [7.769, 10.717, 0.908], [10.334, 6.339, 6.31], [3.419, 8.861, 3.58], [0.406, 6.247, 8.269], [11.102, 1.609, 2.666], [7.097, 1.803, 5.007], [3.481, 4.547, 4.756], [10.191, 8.111, 7.899], [5.433, 5.686, 8.964], [1.171, 0.441, 0.943], [1.802, 8.387, 8.672], [1.741, 7.618, 1.964], [2.85, 6.161, 9.347], [1.303, 2.747, 1.146], [10.386, 10.486, 2.986], [10.631, 6.44, 1.773], [10.136, 0.102, 10.985], [5.478, 10.479, 7.968], [9.362, 8.41, 0.263], [3.854, 6.125, 6.888], [9.023, 1.042, 3.848], [0.962, 1.276, 9.554], [3.355, 1.938, 8.48], [11.201, 0.782, 4.798], [8.985, 4.59, 5.022], [1.834, 7.574, 5.311], [9.1, 1.621, 6.194], [7.65, 2.463, 0.061], [7.303, 5.571, 10.858], [11.1, 10.353, 7.029], [1.517, 5.089, 1.07], [0.491, 4.521, 4.826], [5.059, 2.634, 4.303], [3.808, 3.893, 2.238], [8.643, 5.227, 2.053], [4.069, 6.567, 2.532], [7.265, 7.667, 3.691], [6.319, 8.265, 6.757], [1.806, 10.203, 5.195], [6.922, 8.527, 1.495], [8.934, 9.549, 5.825], [9.197, 2.251, 8.789], [4.699, 5.454, 0.23], [0.766, 7.064, 10.755], [2.486, 10.64, 8.592], [6.754, 5.074, 5.282], [8.919, 10.127, 8.537], [0.757, 9.919, 10.08], [3.879, 9.141, 6.211], [4.507, 8.102, 8.647], [10.462, 3.715, 6.993], [6.735, 2.098, 2.664], [3.879, 8.703, 0.893], [1.454, 1.123, 6.857], [2.487, 2.218, 3.826], [5.8, 3.425, 10.164]], "Si": [[10.439, 4.794, 5.791], [9.683, 9.576, 7.182], [1.445, 6.934, 9.302], [9.145, 2.791, 7.34], [3.656, 3.264, 3.738], [0.509, 0.229, 10.701], [2.725, 8.875, 5.077], [0.778, 11.163, 5.939], [4.146, 6.462, 8.401], [5.055, 9.042, 7.299], [0.892, 6.596, 1.095], [5.874, 5.045, 10.383], [4.647, 5.218, 1.841], [2.068, 1.031, 8.356], [3.323, 7.994, 2.211]], "Zn": [[4.804, 8.57, 10.553], [7.554, 0.33, 2.653], [0.761, 2.602, 4.361], [7.123, 10.556, 9.047], [4.928, 1.054, 8.502], [9.01, 1.455, 10.418], [7.4, 3.665, 1.553], [9.701, 9.914, 1.405], [8.161, 6.968, 0.509], [9.929, 9.121, 9.872], [7.395, 5.812, 3.538], [4.983, 5.152, 5.79], [7.293, 8.877, 5.288], [2.116, 5.791, 5.126]]}}, "structure_relaxed_by_dft": {"cubic_cell_side_angstrom": 11.173, "positions_angstrom": {"B": [[7.079, 9.548, 0.564], [0.767, 3.962, 1.244], [8.387, 1.416, 5.04], [7.758, 4.416, 5.809], [10.4, 0.508, 3.535], [10.656, 6.886, 7.395], [1.703, 9.622, 9.022], [6.236, 2.167, 3.977], [6.657, 2.359, 10.298], [0.827, 1.554, 1.67], [9.93, 5.218, 1.811], [6.976, 8.692, 2.89]], "O": [[7.83, 3.768, 6.998], [6.104, 4.935, 2.362], [6.819, 9.898, 3.487], [10.579, 4.048, 1.514], [6.547, 9.326, 10.492], [6.543, 1.22, 9.52], [7.741, 10.679, 0.893], [10.231, 6.317, 6.24], [3.397, 8.842, 3.551], [0.392, 6.213, 8.171], [11.057, 1.589, 2.656], [7.038, 1.739, 5.035], [3.402, 4.512, 4.735], [10.136, 8.087, 7.842], [5.402, 5.654, 8.903], [1.238, 0.423, 0.97], [1.773, 8.352, 8.594], [1.714, 7.65, 1.887], [2.825, 6.134, 9.315], [1.323, 2.738, 1.16], [10.355, 10.42, 3.011], [10.579, 6.429, 1.76], [10.141, 0.114, 11.005], [5.489, 10.431, 7.926], [9.321, 8.38, 0.261], [3.79, 6.114, 6.844], [8.978, 1.028, 3.858], [0.994, 1.27, 9.549], [3.391, 1.946, 8.476], [11.148, 0.798, 4.809], [8.894, 4.541, 4.964], [1.797, 7.579, 5.283], [9.036, 1.55, 6.234], [7.63, 2.446, 0.09], [7.284, 5.554, 10.799], [11.106, 10.317, 7.023], [1.509, 5.095, 1.05], [0.443, 4.546, 4.719], [5.011, 2.619, 4.326], [3.782, 3.862, 2.23], [8.598, 5.214, 2.042], [4.0, 6.541, 2.494], [7.274, 7.643, 3.7], [6.327, 8.198, 6.744], [1.846, 10.22, 5.191], [6.905, 8.48, 1.495], [8.877, 9.628, 5.827], [9.227, 2.3, 8.806], [4.68, 5.415, 0.213], [0.702, 7.029, 10.663], [2.497, 10.605, 8.537], [6.674, 5.018, 5.28], [8.942, 10.128, 8.547], [0.788, 9.875, 10.052], [3.898, 9.089, 6.163], [4.482, 8.071, 8.602], [10.424, 3.683, 6.89], [6.696, 2.1, 2.693], [3.892, 8.705, 0.879], [1.456, 1.17, 6.855], [2.445, 2.171, 3.797], [5.801, 3.401, 10.094]], "Si": [[10.357, 4.779, 5.702], [9.664, 9.587, 7.167], [1.416, 6.896, 9.222], [9.128, 2.764, 7.33], [3.612, 3.226, 3.726], [0.548, 0.218, 10.697], [2.72, 8.865, 5.05], [0.801, 11.159, 5.935], [4.113, 6.436, 8.358], [5.059, 8.993, 7.263], [0.866, 6.598, 1.055], [5.859, 5.019, 10.322], [4.606, 5.194, 1.825], [2.093, 1.05, 8.343], [3.298, 7.991, 2.176]], "Zn": [[4.794, 8.543, 10.493], [7.515, 0.333, 2.628], [0.728, 2.622, 4.329], [7.133, 10.504, 9.015], [4.957, 1.044, 8.453], [8.994, 1.432, 10.401], [7.36, 3.642, 1.577], [9.686, 9.873, 1.415], [8.138, 6.92, 0.558], [9.95, 9.035, 9.832], [7.359, 5.786, 3.551], [4.906, 5.104, 5.764], [7.276, 8.874, 5.282], [2.074, 5.794, 5.087]]}}, "run_times": ["melt and quench on the learned potential PET-MAD-S 1.6 (with VASP's single points, to correct its pressure), 6 runs (98 to 103 atoms): 7,804 to 8,849 s each on 4 vCPUs (AMD EPYC).", "r²SCAN+rVV10 relaxation in VASP, 6 runs (98 to 103 atoms): 609 to 1,751 s each on 16 vCPUs (AMD EPYC, Intel Xeon).", "r²SCAN response to a field in VASP, 4 runs (98 to 103 atoms): 1,272 to 2,827 s each on 16 vCPUs (AMD EPYC, Intel Xeon).", "r²SCAN+rVV10 force constants in VASP, 4 runs (98 to 103 atoms): 897 to 1,643 s each on 16 vCPUs (AMD EPYC, Intel Xeon).", "r²SCAN+rVV10 elastic constants in VASP, 6 runs (98 to 103 atoms): 1,740 to 2,563 s each on 16 vCPUs (AMD EPYC, Intel Xeon).", "HSE06 levels in VASP, 4 runs (98 to 103 atoms): 156 to 197 s each on 16 vCPUs (AMD EPYC, Intel Xeon).", "r²SCAN optical spectrum in VASP, 4 runs (98 to 103 atoms): 598 to 772 s each on 16 vCPUs (AMD EPYC, Intel Xeon).", "r²SCAN response to a field in VASP (again, by damped steps, as the Born charges had missed their sum rule) (103 atoms): 2,158 s on 16 vCPUs (AMD EPYC)."]}